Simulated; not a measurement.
{"material": "amorphous SiO₂/largely crystalline HfO₂ with an oxide layer of 50% Hg and 50% Ta", "family": "dipole layers between amorphous silica and largely crystalline hafnia", "design": {"dopant": "Hg", "codopant": "Ta", "share": 50}, "added_cations_1e14_per_cm2": {"Hg": 3.63, "Ta": 3.63}, "method": "Learned potentials made this structure. NEP89 quenched the two films, and PET-MAD relaxed them, and then, with every mass set to 25 u, melted the middle of the stack at 5000 K, held it at 3200 K for 4.5 ps, cooled it to 1400 K in 9 ps and then to 100 K, and relaxed it. r²SCAN at 500 eV (PAW, Γ point, dipole correction) then relaxed it for up to 12 steps, towards 0.12 eV/Å. Atoms tagged 0 stayed where the potentials put them, and those tagged 2 moved as one body. The undoped stacks' and crystalline oxides' values were calculated beforehand in the DFT code, with the same PAW files. A threshold shift is the vacuum step of a blank, which is the same stack with a layer of HfO₂, less this stack's.", "check_against_measurements": "This method missed its check: for six elements, differences between mean shifts were 0.32 V off, where 0.25 was allowed and predicting no change gives 0.44. That supports a large change's direction, and not its size. The other quantities are unchecked. No measured shift was compared for Hg.", "limits": "There is no silicon channel, gate metal or fixed charge, and the layer was put at the interface by hand. The potentials have no explicit long-range electrostatics. PET-MAD's energies favour large dipoles more than r²SCAN's do, so it probably exaggerates differences between layers. The slab's free faces can set its gap. The melt's height is fixed by an assumed volume for each oxide, which the added thickness mostly repeats.", "note": "This is one small glass. Its step scatters from glass to glass by 0.6 to 1.2 V, depending on the layer, so only the mean of many is a prediction. A state's shares are as the DFT code divides it among the atoms, and another division would give other shares.", "zero_of_the_shifts": "The blank only adds HfO₂ to HfO₂, which should shift nothing, yet its vacuum step lies 0.26 ± 0.05 V from that of the stack with no layer, for an unknown cause. So the zero of these shifts is unsure by about that much, and those from the blank were mostly more negative than the measured ones.", "r2SCAN": {"vacuum_step_hafnia_less_silica_eV": -1.533, "slab_gap_eV": 2.706, "highest_filled_state_shares": {"O": 0.85, "Si": 0.0, "Hf": 0.02, "Hg": 0.12, "Ta": 0.01}, "lowest_empty_state_shares": {"O": 0.5, "Si": 0.01, "Hf": 0.03, "Hg": 0.42, "Ta": 0.04}, "threshold_shift_V": -0.411, "largest_force_left_eV_per_angstrom": 0.098, "dopants": {"Hg": {"effective_coordination_number": 2.51, "oxygen_bond_angstrom": 2.088, "share_of_its_oxygens_on_Si": 0.17, "share_of_its_oxygens_on_Hf": 0.5}, "Ta": {"effective_coordination_number": 5.24, "oxygen_bond_angstrom": 1.951, "share_of_its_oxygens_on_Si": 0.16, "share_of_its_oxygens_on_Hf": 0.68}}, "Si_O_Si_bridges": 46, "oxygens_on_one_Si": 4, "O_O_bonds": 0}, "structure_from_the_learned_potentials": {"cell_angstrom": [10.5, 10.5, 30.0], "elements": "O O O O O Si Si O Si Si Si Si O O O O O O Si O O O Si O Si Si O Si Si O O O O O O Si O O O O Si O O O O Si Si Si O O O Si Si Si O O O O O O O Si O O O Si O O Si Si O O Hf Hf O Hf Hf O Hf O O O O O Hf O O O O Hf O O Hf Hf Hf Hf Hf O Hf O O Hf Hf O O O O O O O O Hf O O Hf O Hf O O O O O Hf O O Hf O O O O O Hf O O O O Hf O Hf O O O Hf O O O Hg O O O Hg O O Hg O O Ta O O Ta O Ta Ta O O Hg", "tags": "1110001010101101001111000100110001011100111010110101001111011100011100002121211222111211111221211111222121112222222222212111111221222111211212221111111111111111111111", "positions_angstrom": [[7.629, 0.641, 10.371], [1.222, 7.87, 9.943], [10.321, 8.244, 12.928], [3.056, 2.138, 5.578], [9.836, 2.84, 7.871], [6.588, 8.017, 8.828], [9.27, 8.033, 11.73], [6.633, 6.939, 7.624], [2.757, 8.223, 9.611], [5.746, 5.693, 7.136], [6.059, 3.764, 11.571], [9.728, 3.36, 6.317], [9.357, 9.342, 10.757], [3.449, 4.949, 16.276], [7.892, 8.933, 8.673], [2.959, 0.423, 11.288], [4.562, 0.267, 6.746], [6.863, 2.815, 7.811], [6.519, 6.836, 11.751], [2.429, 2.895, 11.429], [7.14, 2.698, 12.099], [6.322, 7.384, 10.258], [1.737, 2.535, 6.412], [1.404, 1.349, 7.488], [3.181, 6.99, 6.991], [0.56, 6.406, 10.242], [0.522, 5.616, 8.82], [4.098, 9.515, 7.612], [9.91, 1.472, 13.423], [3.854, 9.425, 13.23], [2.936, 9.624, 8.764], [5.341, 8.984, 8.502], [10.031, 4.957, 6.442], [0.604, 1.13, 12.377], [1.696, 6.51, 6.59], [1.676, 1.469, 11.222], [3.549, 8.125, 11.006], [2.661, 6.963, 13.333], [3.284, 7.019, 8.626], [5.412, 4.876, 8.497], [4.09, 0.38, 12.494], [0.752, 1.557, 9.908], [6.732, 5.233, 11.588], [1.871, 3.975, 7.181], [4.742, 3.896, 12.485], [6.883, 3.196, 6.216], [1.62, 5.657, 13.115], [3.319, 3.198, 12.758], [3.531, 8.483, 6.49], [2.461, 4.31, 13.551], [0.426, 2.668, 5.456], [3.779, 7.905, 12.584], [5.512, 3.273, 8.611], [0.095, 1.511, 8.444], [9.57, 6.737, 10.772], [7.784, 7.666, 12.354], [1.315, 5.665, 11.496], [0.321, 5.597, 14.1], [6.562, 4.777, 6.087], [5.713, 0.475, 12.181], [8.486, 0.739, 12.934], [8.603, 10.103, 9.54], [9.449, 0.382, 8.346], [4.343, 6.039, 6.411], [8.344, 2.953, 5.609], [7.238, 1.091, 11.903], [5.557, 3.041, 10.189], [5.231, 7.158, 12.7], [0.892, 5.282, 7.282], [4.426, 1.811, 6.369], [4.299, 2.592, 7.792], [5.72, 2.302, 5.521], [7.41, 1.774, 24.114], [0.421, 2.859, 20.365], [2.157, 0.631, 24.533], [0.361, 8.12, 20.384], [3.909, 1.781, 24.113], [5.617, 9.438, 20.863], [9.042, 0.114, 19.012], [2.154, 5.884, 24.541], [0.406, 3.034, 22.534], [9.157, 8.324, 24.482], [3.77, 6.609, 18.901], [2.184, 9.407, 20.822], [3.892, 2.752, 20.421], [5.661, 0.63, 24.536], [9.018, 8.643, 16.689], [2.137, 6.864, 20.834], [2.134, 4.233, 20.918], [7.575, 2.858, 20.379], [9.113, 9.345, 20.871], [0.404, 5.56, 22.726], [3.904, 7.034, 24.111], [2.182, 0.2, 19.134], [9.157, 9.692, 23.004], [5.51, 5.473, 19.182], [7.429, 7.943, 20.388], [5.709, 4.222, 20.748], [7.02, 2.506, 17.026], [9.176, 4.119, 20.907], [9.154, 5.882, 24.544], [0.406, 1.777, 24.114], [5.658, 9.695, 23.008], [5.621, 1.689, 20.631], [5.656, 5.886, 24.54], [5.622, 6.939, 20.651], [0.524, 4.38, 18.994], [0.826, 1.716, 18.593], [7.409, 0.309, 22.716], [5.656, 3.073, 24.488], [9.158, 3.069, 24.496], [2.156, 9.698, 23.004], [2.153, 8.325, 24.477], [0.406, 8.286, 22.524], [7.407, 7.031, 24.113], [0.406, 0.312, 22.718], [9.156, 4.441, 23.021], [7.416, 3.032, 22.535], [5.653, 8.327, 24.483], [9.403, 5.597, 16.629], [3.907, 8.286, 22.525], [5.271, 2.656, 15.878], [9.225, 5.494, 18.607], [0.772, 6.804, 18.728], [9.278, 1.584, 20.424], [5.637, 0.238, 19.172], [7.233, 6.401, 18.75], [7.411, 8.281, 22.526], [3.906, 5.559, 22.728], [5.992, 0.511, 17.087], [3.91, 0.312, 22.72], [5.657, 4.447, 23.018], [2.158, 3.072, 24.488], [7.364, 9.382, 18.961], [0.306, 3.27, 16.227], [3.472, 4.138, 18.874], [0.405, 7.033, 24.11], [7.33, 1.451, 18.877], [3.929, 8.125, 20.437], [9.155, 0.626, 24.534], [2.194, 1.646, 20.663], [7.409, 5.558, 22.727], [2.154, 4.445, 23.017], [3.908, 3.034, 22.531], [9.202, 6.893, 20.233], [9.768, 3.063, 13.647], [4.015, 0.016, 16.251], [5.09, 8.512, 15.76], [2.51, 2.254, 16.328], [3.92, 1.57, 18.667], [4.258, 6.725, 15.955], [3.926, 9.489, 18.907], [0.359, 9.629, 19.034], [7.051, 8.613, 16.301], [8.164, 3.769, 18.583], [9.302, 1.022, 17.204], [3.909, 3.281, 16.969], [5.743, 3.825, 17.953], [1.884, 10.414, 16.98], [9.72, 4.305, 15.215], [10.498, 0.845, 14.831], [2.08, 5.59, 19.422], [0.626, 1.366, 16.588], [3.664, 1.7, 13.402], [8.046, 3.473, 15.641], [9.742, 8.423, 14.837]]}, "structure_after_r2SCAN": {"cell_angstrom": [10.5, 10.5, 30.0], "elements": "O O O O O Si Si O Si Si Si Si O O O O O O Si O O O Si O Si Si O Si Si O O O O O O Si O O O O Si O O O O Si Si Si O O O Si Si Si O O O O O O O Si O O O Si O O Si Si O O Hf Hf O Hf Hf O Hf O O O O O Hf O O O O Hf O O Hf Hf Hf Hf Hf O Hf O O Hf Hf O O O O O O O O Hf O O Hf O Hf O O O O O Hf O O Hf O O O O O Hf O O O O Hf O Hf O O O Hf O O O Hg O O O Hg O O Hg O O Ta O O Ta O Ta Ta O O Hg", "tags": "1110001010101101001111000100110001011100111010110101001111011100011100002121211222111211111221211111222121112222222222212111111221222111211212221111111111111111111111", "positions_angstrom": [[7.626, 0.653, 10.322], [1.208, 7.894, 9.916], [10.339, 8.262, 12.929], [3.056, 2.138, 5.578], [9.836, 2.84, 7.871], [6.588, 8.017, 8.828], [9.279, 8.03, 11.744], [6.633, 6.939, 7.624], [2.749, 8.226, 9.598], [5.746, 5.693, 7.136], [6.078, 3.75, 11.565], [9.728, 3.36, 6.317], [9.337, 9.33, 10.759], [3.816, 4.579, 16.034], [7.892, 8.933, 8.673], [3.054, 0.435, 11.177], [4.562, 0.267, 6.746], [6.863, 2.815, 7.811], [6.539, 6.821, 11.743], [2.416, 2.882, 11.399], [7.15, 2.676, 12.094], [6.35, 7.374, 10.254], [1.737, 2.535, 6.412], [1.404, 1.349, 7.488], [3.181, 6.99, 6.991], [0.572, 6.42, 10.222], [0.522, 5.616, 8.82], [4.098, 9.515, 7.612], [9.978, 1.332, 13.268], [3.855, 9.435, 13.193], [2.936, 9.624, 8.764], [5.341, 8.984, 8.502], [10.031, 4.957, 6.442], [0.69, 0.93, 12.272], [1.696, 6.51, 6.59], [1.73, 1.43, 11.155], [3.546, 8.131, 10.986], [2.669, 6.966, 13.303], [3.284, 7.019, 8.626], [5.412, 4.876, 8.497], [4.122, 0.379, 12.431], [0.758, 1.583, 9.89], [6.763, 5.217, 11.603], [1.871, 3.975, 7.181], [4.75, 3.892, 12.455], [6.883, 3.196, 6.216], [1.651, 5.654, 13.038], [3.325, 3.189, 12.709], [3.531, 8.483, 6.49], [2.484, 4.316, 13.497], [0.426, 2.668, 5.456], [3.788, 7.904, 12.557], [5.512, 3.273, 8.611], [0.095, 1.511, 8.444], [9.597, 6.733, 10.796], [7.8, 7.639, 12.369], [1.39, 5.673, 11.42], [0.311, 5.568, 13.948], [6.562, 4.777, 6.087], [5.742, 0.442, 12.146], [8.508, 0.675, 12.845], [8.606, 10.097, 9.53], [9.449, 0.382, 8.346], [4.343, 6.039, 6.411], [8.344, 2.953, 5.609], [7.25, 1.075, 11.858], [5.57, 3.032, 10.186], [5.229, 7.142, 12.653], [0.892, 5.282, 7.282], [4.426, 1.811, 6.369], [4.299, 2.592, 7.792], [5.72, 2.302, 5.521], [7.505, 1.381, 23.803], [0.504, 2.476, 20.073], [2.252, 0.238, 24.222], [0.458, 7.781, 20.071], [4.004, 1.388, 23.802], [5.681, 9.053, 20.562], [9.093, -0.332, 18.563], [2.249, 5.491, 24.23], [0.501, 2.641, 22.224], [9.252, 7.931, 24.172], [3.863, 6.262, 18.606], [2.275, 9.027, 20.507], [3.999, 2.39, 20.12], [5.756, 0.237, 24.226], [9.108, 8.624, 16.735], [2.235, 6.486, 20.565], [2.25, 3.859, 20.612], [7.691, 2.431, 20.066], [9.197, 8.963, 20.525], [0.499, 5.166, 22.415], [4.0, 6.641, 23.8], [2.281, -0.149, 18.828], [9.252, 9.299, 22.693], [5.589, 5.08, 18.912], [7.515, 7.538, 20.098], [5.785, 3.847, 20.482], [7.271, 2.13, 16.758], [9.266, 3.736, 20.598], [9.25, 5.489, 24.233], [0.501, 1.384, 23.803], [5.753, 9.302, 22.697], [5.708, 1.308, 20.331], [5.752, 5.493, 24.229], [5.698, 6.548, 20.362], [0.627, 4.036, 18.734], [0.976, 1.428, 18.297], [7.504, -0.084, 22.405], [5.751, 2.679, 24.177], [9.253, 2.676, 24.185], [2.251, 9.305, 22.694], [2.248, 7.932, 24.166], [0.501, 7.892, 22.213], [7.502, 6.638, 23.802], [0.501, -0.081, 22.407], [9.251, 4.048, 22.71], [7.511, 2.639, 22.224], [5.748, 7.934, 24.172], [9.47, 5.398, 16.448], [4.003, 7.893, 22.214], [5.499, 2.264, 15.618], [9.323, 5.112, 18.403], [0.885, 6.476, 18.454], [9.4, 1.191, 20.047], [5.713, -0.141, 18.88], [7.328, 5.984, 18.503], [7.506, 7.888, 22.216], [4.001, 5.165, 22.417], [6.081, 0.086, 16.798], [4.005, -0.081, 22.41], [5.752, 4.053, 22.707], [2.254, 2.679, 24.177], [7.38, 8.962, 18.679], [0.44, 3.12, 15.975], [3.615, 3.803, 18.59], [0.5, 6.64, 23.799], [7.421, 1.014, 18.598], [4.02, 7.755, 20.128], [9.25, 0.232, 24.223], [2.305, 1.264, 20.364], [7.504, 5.165, 22.416], [2.249, 4.052, 22.706], [4.004, 2.641, 22.22], [9.309, 6.516, 19.973], [9.913, 2.934, 13.428], [4.099, -0.376, 15.966], [5.277, 8.163, 15.412], [2.625, 2.036, 16.059], [4.019, 1.228, 18.342], [4.57, 6.347, 15.676], [3.996, 9.125, 18.59], [0.475, 9.319, 18.725], [7.166, 8.395, 16.132], [8.321, 3.354, 18.289], [9.365, 0.925, 16.956], [4.15, 2.878, 16.718], [5.912, 3.328, 17.794], [1.981, 10.179, 16.644], [9.803, 4.158, 15.005], [10.521, 0.656, 14.655], [2.185, 5.237, 19.145], [0.779, 1.224, 16.342], [3.673, 1.688, 13.328], [8.155, 3.287, 15.399], [9.878, 8.426, 14.87]]}, "run_times": ["melt and quench of 2 cells with the learned potential PET-MAD, 64 runs (166 atoms): 2,967 to 5,848 s each on 4 vCPUs (AMD EPYC, Intel Xeon).", "r²SCAN relaxation, 120 runs (166 atoms): 178 to 1,209 s each on 16 vCPUs (AMD EPYC, Intel Xeon).", "HSE06 single point, 3 runs (166 atoms): 631 to 930 s each on 16 vCPUs (AMD EPYC, Intel Xeon)."]}